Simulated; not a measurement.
{"formula": "SrYAgSe3", "space_group": "P2_1/m", "property": "electric field gradients and quadrupole couplings", "method": {"name": "r²SCAN+rVV10", "program": "dft", "known_error": "In our tests on 74 crystals, 83 quadrupole couplings of various elements lay typically 10% from the measured ones, and within 25% four times in five, though small ones can be far off."}, "notes": ["The gradients are for atoms at rest. Vzz is the tensor's principal value of largest size. A coupling is the size of eQVzz/h, for the isotope's tabulated quadrupole moment Q (Stone, IAEA, INDC(NDS)-0833, 2021). A site's number counts its element's sites in the structure's order.", "The remaining notes are on the crystal's structure and ground state.", "r²SCAN+rVV10 puts Cu's and Ag's filled d levels too high, so such a compound's gap is typically 0.6 to 1.1 eV too narrow, and can close."], "caution": "Some of these results are doubtful; see the notes after them.", "structure": {"cell": {"a": 8.379, "b": 4.149, "c": 9.244, "beta": 104.37}, "sites": [["Ag", "2e", 0.0893, 0.25, 0.0845], ["Sr", "2e", 0.2002, 0.25, 0.7439], ["Y", "2e", 0.6772, 0.25, 0.6649], ["Se", "2e", 0.0963, 0.25, 0.3713], ["Se", "2e", 0.5617, 0.25, 0.3439], ["Se", "2e", 0.7388, 0.25, 0.9836]], "relaxed_in": "r²SCAN+rVV10", "starting_structure": "a calculated one from the Open Quantum Materials Database"}, "values": {"sites": {"Ag": {"Vzz_1e21_V_per_m2": 3.14, "asymmetry": 0.08}, "Sr": {"Vzz_1e21_V_per_m2": -1.8, "asymmetry": 0.76, "Vzz_axis": "along b", "isotope": "87Sr", "quadrupole_coupling_size_MHz": 13.3, "highest_NQR_line_MHz": 2.11}, "Y": {"Vzz_1e21_V_per_m2": -1.93, "asymmetry": 0.85}, "Se1": {"Vzz_1e21_V_per_m2": 9.2, "asymmetry": 0.21}, "Se2": {"Vzz_1e21_V_per_m2": -3.29, "asymmetry": 0.27}, "Se3": {"Vzz_1e21_V_per_m2": 13.6, "asymmetry": 0.84}}}, "ground_state": {"method": "r²SCAN+rVV10", "program": "dft", "energy_above_hull_meV_per_atom": 0, "magnetic_order": "none"}, "notes_on_the_results": {"notes": ["Where the asymmetry is near 1, Vzz's sign and axis say little.", "The remaining notes are on the crystal's structure and ground state.", "The crystal's relaxation moved far from the starting structure."]}, "run_times": {"this_property": ["r²SCAN+rVV10 single point with electric field gradients (12 atoms, 140 k-points): 11 s on 16 vCPUs (AMD EPYC)."]}}